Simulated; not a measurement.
{"formula": "K2USb2Se6", "space_group": "C2/m", "property": "refractive index and optical absorption", "method": {"name": "r²SCAN+rVV10 by independent particles, moved to HSE06's gap, without excitons, local fields, phonons or spin–orbit coupling", "program": "dft", "known_error": "We have no test on magnets, and in our tests on 54 other crystals with direct gaps over 1.2 eV, it missed the refractive index measured below the gap by 3% on average."}, "notes": ["Spin–orbit coupling, which is left out, splits a partly filled f shell, and may change the gap and this spectrum markedly.", "The onsets share the error of HSE06's gap. We have no test on such magnets, and in our tests on four magnetic dioxides of actinides HSE06 missed the measured gap by 0.3 eV on average.", "The remaining notes are on the crystal's structure and ground state.", "A partly filled 5f shell has several states in r²SCAN, and a calculation can end in one that is up to 0.1 eV per atom above the lowest, with another gap and another ranking of the magnetic orders.", "The ground state's moments on uranium are the spins alone, without the orbital moments that spin–orbit coupling brings. The real moments on uranium, and their order, may be quite different, or they may vanish.", "r²SCAN puts the filled 5f levels of uranium too high and the empty ones too low, so the real gap may be much wider than r²SCAN's.", "r²SCAN+rVV10 can choose the wrong magnetic order, or give one to a crystal that really has none."], "caution": "Some of these results are doubtful; see the notes after them.", "values": {"refractive_index_at_long_wavelengths": 2.65, "electronic_permittivity": 7.03, "refractive_index_at_589_nm": 2.9, "refractive_index_at_589_nm_by_polarisation": {"perpendicular to the ab plane": 2.52, "at 13° from b": 3.05, "at 13° from a": 3.11}, "birefringence_at_long_wavelengths": 0.411, "birefringence_at_589_nm": 0.587, "abbe_number": null, "onset_of_direct_absorption_at_1_per_μm_eV": 2.53, "onset_above_band_gap_eV": 0.59, "onset_of_direct_absorption_at_10_per_μm_eV": 3.14, "direct_absorption_at_589_nm_per_μm": 0.32, "efficiency_of_an_ideal_solar_cell_0.5_μm_thick_by_direct_absorption_percent": 11.4}, "structure": {"cell": {"a": 7.205, "b": 12.511, "c": 8.058, "beta": 107.92}, "sites": [["K", "4g", 0, 0.1682, 0], ["U", "2c", 0, 0, 0.5], ["Sb", "4h", 0, 0.3299, 0.5], ["Se", "4i", 0.2564, 0, 0.2966], ["Se", "8j", 0.2354, 0.1661, 0.705]], "relaxed_in": "r²SCAN+rVV10", "starting_structure": "a calculated one from the Alexandria database"}, "ground_state": {"method": "r²SCAN+rVV10", "program": "dft", "energy_above_hull_meV_per_atom": 10, "magnetic_order": "antiferromagnetic"}, "notes_on_the_results": {"notes": ["Every transition is moved up by 1.24 eV, which makes the least direct gap 1.99 eV, as in HSE06. The band gap in HSE06 is 1.94 eV, and without phonons nothing is absorbed between the two.", "The transition across r²SCAN+rVV10's least direct gap is forbidden or nearly so: its Kane energy 2|p|²/m is under 0.01 eV. The first transition at that point whose mean Kane energy is 1 eV or more lies 1.19 eV higher.", "Direct absorption that is under 1 per μm, but can still matter in a thick piece, begins at the least direct gap of 1.99 eV.", "Some polarisation reaches 1 per μm at 2.50 eV, and at 3.13 eV all of them do, a spread of 0.63 eV. The first polarisation lies at 20° from b and the last nearly perpendicular to the ab plane, 88° apart.", "Up to 9 eV, the mean ε₂, smoothed by 0.1 eV, has peaks of 13 at 4.8 eV and 4.7 at 8.3 eV.", "Light of 589 nm lies above the direct gap, so the index there is the real part of a complex one, which we haven't tested and which can change fast with the wavelength. The mean index rises by 0.2799 from 656 to 486 nm, for an Abbe number of 6.8, which doesn't count, since the crystal absorbs at or near those wavelengths.", "Sunlight (AM1.5G) offers 15.9 mA/cm² above the band gap of 1.94 eV, of which a film 500 nm thick on a mirror, with no reflection at its front, absorbs 7.6 by direct transitions. With only the radiative loss of a perfect absorber with that gap, a film's efficiency would be 11.4%. That is as uncertain as the absorption near the edge.", "The shift exceeds the gap that it corrects, so the strength of the absorption near the edge is uncertain. Where that absorption is strong, the index is uncertain too, even at long wavelengths. In a magnet one shift for all transitions is crude, and those within an ion's own shell, which colour many such crystals, are missing. Its magnetic order, with its orbitals, has less symmetry than the given structure, and so adds to any difference between polarisations. Domains, or warmth, would average that part out. With uranium, spin–orbit coupling could lower the edge by anything from almost nothing to about 1.2 eV, and no value from this spectrum is corrected for that. If p, d or f levels of uranium and Sb form a band edge, spin–orbit coupling mixes them, which can brighten a weak or forbidden transition, though not one that parity forbids, and can shrink the spread between polarisations. r²SCAN+rVV10 misplaces the f levels of uranium, so the transitions from or to them are unreliable.", "The remaining notes are on the crystal's structure and ground state.", "The spins lie 7.2 Å or more apart and hardly couple, so they would be paramagnetic at all but the lowest temperatures.", "In its magnetic order, a distortion shifts atoms by up to 0.02 Å, which is averaged out in the structure that is given.", "The ground state's band edges weren't searched for again with spin–orbit coupling, so its gap with that may be too wide."]}, "run_times": {"this_property": ["HSE06 single point with band energies, 2 runs (22 atoms, 12 k-points, bands at 7 k-points, spin-polarised): 31 to 54 min each on 32 vCPUs (Intel Xeon).", "PBEsol+U single point, 2 runs (22 atoms, 4 k-points, spin-polarised): 26 s to 8.2 min each on 4 vCPUs (Intel Xeon).", "PBEsol+U search for the lowest filling of the orbitals (22 atoms, 4 k-points, spin-polarised, light settings): 10 min on 4 vCPUs (Intel Xeon).", "r²SCAN+rVV10 single point with independent-particle optics (22 atoms, 72 k-points, 144 empty bands, k·p interpolation between the k-points, spin-polarised): 85 min on 32 vCPUs (Intel Xeon).", "r²SCAN+rVV10 single point with independent-particle optics (22 atoms, 72 k-points, 1 k-point for the optics, 60 empty bands, spin-polarised): 10 min on 16 vCPUs (Intel Xeon).", "Together these used 95 vCPU-hours."]}}